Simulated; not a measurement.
{"step": "IrF3* → IrF2* + F*", "face": "IrSi(011)", "about": "Part of a network of reactions for the thermal atomic layer deposition of IrSi on itself. The slab was cut from the crystal at rev-vdW-DF2's lattice (a = 5.556, b = 3.295, c = 6.265 Å), and is 7.4 Å thick, with its lowest 50% of atoms held and Si outermost. In rev-vdW-DF2 it had the lowest surface energy, by only 1 to 3%, of 38 endings of 9 low-index faces that aren't polar, each in its smallest cell, at chemical potentials midway between those of the film's equilibria with its two neighbouring solids. In rev-vdW-DF2's tests of this slab with Cl, CO and an adatom, a finer k-mesh than the energies' moved an energy of adsorption by up to 0.03 eV (1.6%), and more held layers by 0.07 eV (4.1%), where the percentages are of those energies' mean size.", "method": "Plane-wave PAW DFT in our DFT code. rev-vdW-DF2 made the structures and vibrations, from starts that learned potentials proposed, and r²SCAN+rVV10, optB88-vdW and RPBE are single points on those structures. optB88-vdW is close kin to rev-vdW-DF2, so their agreement shows little, and RPBE has no dispersion, so it binds large fragments too weakly. A star marks what is adsorbed. Each fragment is alone in its cell on a clean face, where a film that grows is crowded and rough. Energies are electronic, with no zero-point energy unless they say so. The slab is Ir48Si48, with its lowest 48 atoms held, in a cell of 1.57 nm² by 25 Å, with a dipole correction. Its k-mesh is 2×2 shifted for structures and 2×2 shifted for energies, which are extrapolated from a Gaussian smearing of 0.2 eV. Each energy had a search for lower electronic states. rev-vdW-DF2's also tested for a magnet, and the other methods have spin only where it found one. Wavenumbers are with the slab held still, so by the reduced mass the stretch of a bond to one of its atoms is too low, by up to about half where that atom is much the lighter. Reactants and products are each at their lowest found, and apart, from runs that aren't among those timed here. Atoms count as bonded within 1.22 times the sum of their covalent radii plus 0.1 Å, and hollows of different stacking aren't told apart.", "search": "The learned potential PET-MAD began 18 scans and 40 guesses with the bonds half made, and refined the lowest, which it also tried at 24 other places. Another learned potential climbed from 32 copies of the lowest tops. DFT tried 3 of the lowest paths, and a lower one may exist. Moves between sites and conformers are taken to be faster than the step. One calculator jumped between all these structures, which is the likely cause of any warning on its trajectory's energy.", "known_errors": ["Against 15 barriers of small molecules on Ru, Rh, Ir and NiAl, derived from measurements (three are those of functionals that match molecular beams, one of them RPBE), the mean absolute error was 0.41 eV (46% of the mean size) in rev-vdW-DF2, 0.50 (55%) in r²SCAN+rVV10, 0.35 (39%) in optB88-vdW and 0.16 (18%) in RPBE. On average rev-vdW-DF2 put the 7 from the gas 0.56 eV (77%) too low, the 5 splittings on the surface 0.29 eV (31%) too low and the 3 recombinations 0.28 eV (22%) too high. In rev-vdW-DF2, 29 differences between them of over 0.2 eV (0.87 on average) were 58% off, and 86% had the right sign. So rev-vdW-DF2 missed our pass mark (0.2 eV and 25%, with differences under 50% off and 85% right in sign). RPBE met it. Trends between faces are barely tested. No measured case had a halogen, a precursor or a large ligand, or was on Mo or a silicide.", "In all 26 whole reactions that were checked against tabulated enthalpies (of metal halides, carbonyls and RuO₄), all four methods put the way from the gaseous precursor to the film too far uphill, by a mean 1.6 to 1.9 eV a molecule (47% to 57% of the mean size). Their spread doesn't show this error, and how it's shared among the steps is unknown.", "A random 162 steps were searched again on PET-MAD alone, about three times as hard and from another seed. In rev-vdW-DF2 its top was over 0.1 eV lower (about 14% of a typical barrier) in 24, and that much higher in 11. Only 10 of the lower ones were converged saddles that lead to the products, and those were at most 0.5 eV lower.", "As a test of the program alone, VASP made r²SCAN+rVV10 single points on the same structures for 1099 steps of smaller fragments without spin. Its barriers differed from our DFT code's by a mean 0.004 eV (0.6% of their mean size), and by at most 0.03."], "outcome": "The top is a saddle that was converged on DFT's forces, with a negative curvature along its mode. DFT relaxations from its two sides gave the structures before and after it. Those could stop at 0.05 eV/Å, so either may be a shelf and no true minimum.", "top_above_the_reactants_eV": {"rev-vdW-DF2": 0.13, "r²SCAN+rVV10": 0.2, "optB88-vdW": 0.12, "RPBE": 0.1, "range": "0.10 eV, 73% of their mean size (0.08 eV without RPBE)"}, "reaction_energy_eV": {"rev-vdW-DF2": -0.98, "r²SCAN+rVV10": -0.96, "optB88-vdW": -0.93, "RPBE": -1.18, "range": "0.25 eV, 25% of their mean size (0.05 eV without RPBE)", "signs": "agree"}, "rates": {"about": "By transition-state theory, at kT/h over the highest in free energy of the top and the two sides, with no tunnelling, diffusion or count of equivalent paths. Where two fragments meet, a constant is per site, and is to be multiplied by both coverages. The adsorbate's atoms vibrate harmonically on a rigid slab, with imaginary modes and those under 50 cm⁻¹ raised to that, which understates the entropy of what is loosely bound.", "°C": [200, 300, 400], "forward": {"rev-vdW-DF2_zero_point_change_to_the_top_eV": -0.03, "rev-vdW-DF2_prefactor_over_the_top_at_300_°C_per_s": "1.0e+13", "log10_rate_constant_per_s": {"rev-vdW-DF2": [11.9, 12.2, 12.3], "r²SCAN+rVV10": [11.1, 11.5, 11.8], "optB88-vdW": [12.0, 12.2, 12.4], "RPBE": [12.2, 12.4, 12.5], "range": [1.1, 0.9, 0.7], "range_without_RPBE": [0.9, 0.7, 0.6]}}, "backward": {"rev-vdW-DF2_zero_point_change_to_the_top_eV": -0.01, "rev-vdW-DF2_prefactor_over_the_top_at_300_°C_per_s": "1.6e+12", "log10_rate_constant_per_s": {"rev-vdW-DF2": [0.4, 2.5, 3.9], "r²SCAN+rVV10": [-0.1, 2.0, 3.6], "optB88-vdW": [1.1, 3.0, 4.4], "RPBE": [-1.3, 1.1, 2.7], "range": [2.4, 1.9, 1.7], "range_without_RPBE": [1.2, 1.0, 0.8]}}}, "in_rev-vdW-DF2": {"apart": {"IrF3*": "Ir to 2 Ir and 2 Si; F to 1 Si (×2)", "IrF2*": "Ir to 2 Ir and 2 Si", "F*": "F to 1 Si"}, "along_the_path": {"before": {"eV_against_the_top_on_the_structures_mesh": -0.11, "parting_Ir1–F2_Å": 2.08, "bonded": "Ir to 2 Ir and 2 Si; F to 1 Si (×2)"}, "top": {"eV_against_the_top_on_the_structures_mesh": 0.0, "parting_Ir1–F2_Å": 2.24, "bonded": "Ir to 2 Ir and 2 Si; F to 1 Si (×2)"}, "after": {"eV_against_the_top_on_the_structures_mesh": -1.79, "parting_Ir1–F2_Å": 3.09, "bonded": "Ir to 2 Ir and 2 Si; F to 1 Si (×2)"}}, "at_the_top": {"bonds_to_the_slab_Å": {"Ir1–Si(s)": [2.43, 2.49], "Ir1–Ir(s)": [2.72, 2.73], "F2–Si(s)": [1.72], "F4–Si(s)": [1.72]}, "own_bonds_Å": {"Ir1–F2": 2.24, "Ir1–F3": 1.89, "Ir1–F4": 2.21}, "bader_charge_e": -1.68, "bader_charges_e": {"Ir1": 0.41, "F2": -0.77, "F3": -0.55, "F4": -0.77}, "work_function_eV": {"clean": 4.95, "with_it": 5.59}, "d_band_centre_of_the_bonded_atoms_when_clean_eV": -2.11, "largest_move_of_a_slab_atom_Å": 0.22, "wavenumbers_cm-1": "239i 45 53 97 125 149 165 173 260 474 490 609", "structure_Å": "Ir1 0.00 0.00 1.69; F2 1.87 1.23 1.85; F3 -0.17 0.19 3.56; F4 -1.72 -1.38 1.82; Ir(s) -0.90 0.72 -0.78; Ir(s) 1.14 -1.12 -0.53; Si(s) -1.26 -1.53 0.17; Si(s) 1.47 1.21 0.18"}}, "notes": ["Past the top further bonds part, to give IrF* + 2 F*, so the path doesn't end at the equation's products, and any backward rate follows only from detailed balance."], "run_times": ["a search for a fragment's poses with the learned potential PET-MAD (100 atoms): 589 s on 16 vCPUs (AMD EPYC).", "a search for a step's saddles with the learned potential PET-MAD (100 atoms): 1,067 s on 16 vCPUs (AMD EPYC).", "rev-vdW-DF2 search for a saddle and its ends in our DFT code, with the learned potential PET-MAD choosing the steps, 2 runs (100 atoms): 1,454 to 1,990 s each on 16 vCPUs (AMD EPYC, Intel Xeon).", "rev-vdW-DF2 relaxation of a slab in our DFT code (96 atoms): 55 s on 16 vCPUs (AMD EPYC).", "rev-vdW-DF2 single point on a slab in our DFT code, with a search for lower electronic states, 3 runs (96 to 100 atoms): 29 to 349 s each on 16 vCPUs (AMD EPYC).", "r²SCAN+rVV10 single point on a slab in our DFT code, with a search for lower electronic states, 2 runs (96 to 100 atoms): 116 to 154 s each on 16 vCPUs (AMD EPYC).", "optB88-vdW single point on a slab in our DFT code, with a search for lower electronic states, 2 runs (96 to 100 atoms): 31 to 57 s each on 16 vCPUs (AMD EPYC, Intel Xeon).", "RPBE single point on a slab in our DFT code, with a search for lower electronic states, 2 runs (96 to 100 atoms): 21 to 45 s each on 16 vCPUs (AMD EPYC).", "searches for saddles and their ends with a learned potential, and not DFT (100 atoms): 24 s on one shared H100.", "rev-vdW-DF2 force constants of an adsorbate by finite differences in our DFT code (100 atoms): 2,124 s on 16 vCPUs (Intel Xeon)."]}